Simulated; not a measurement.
{"formula": "Rb2PdBrCl3", "space_group": "Amm2", "property": "orbital make-up of the electronic states", "method": {"name": "r²SCAN+rVV10, with Löwdin's projections of the states", "program": "our DFT code", "known_error": "In our tests on 61 crystals, our DFT code and VASP agreed within 0.05 eV on a centre and 1 point on a share nine times in ten, but another choice of orbitals often changes a share by 10 to 60% of itself, and typically moves a centre by 0.1 eV, or by 0.3 for an early metal's d and 0.7 for a metal's p."}, "notes": ["Our DFT code projects the states on free atoms' orbitals, made orthogonal by Löwdin's method, and our own script averages over energy, so counts and shares are approximate.", "A shell's centre is the mean energy of the middle 80% of its filled states, over all its element's atoms, and its marks are the means around their 10% and 90% points. Its count includes its share of the bonds, so a formally empty shell has one too.", "Energies are from the valence-band top, and states are counted down to −12 eV, or −17 for Rb 4p, Br 4p and Cl 3p. A shell may have gaps between its marks, so its centre is a mean and needn't be a level. Weight in a distant band can pull a mark far out, and the centre too.", "The shares of the highest filled and the lowest empty state are means over any states that are degenerate with them. Those within 0.3 eV can differ, since a flatter band nearby can outweigh that state.", "The rest of the states lies in shells that aren't named, such as most elements' outer s, or in no orbital, as between the atoms. Most metals' empty p shells aren't projected on, so their neighbours' counts and shares take in part of that weight.", "These states are calculated without spin–orbit coupling, which would split Br 4p and Rb 4p.", "The remaining notes are on the crystal's structure and ground state.", "In our tests on compounds of Rh, Ir, Pd, Pt or Au with oxygen or a halogen, the gap in r²SCAN+rVV10 was typically 30 to 50% narrower than HSE06's, which may itself be too wide."], "values": {"filled_shells": {"Rb 4p": {"electrons_per_atom": 6.0, "centre_eV": -9.28, "lower_mark_eV": -9.4, "upper_mark_eV": -9.2}, "Pd 4d": {"electrons_per_atom": 8.8, "centre_eV": -1.46, "lower_mark_eV": -4.0, "upper_mark_eV": -0.2}, "Br 4p": {"electrons_per_atom": 5.5, "centre_eV": -1.66, "lower_mark_eV": -3.4, "upper_mark_eV": -0.3}, "Cl 3p": {"electrons_per_atom": 5.6, "centre_eV": -2.27, "lower_mark_eV": -4.0, "upper_mark_eV": -0.7}}, "shares_within_0.3_eV_of_the_valence_band_top_percent": {"Pd 4d": 62, "Cl 3p": 22, "Br 4p": 13, "the rest": 3}, "shares_within_0.3_eV_of_the_conduction_band_bottom_percent": {"Pd 4d": 45, "Cl 3p": 34, "Br 4p": 14, "the rest": 7}, "shares_of_the_highest_filled_state_percent": {"Pd 4d": 48, "Br 4p": 36, "Cl 3p": 15, "the rest": 1}, "shares_of_the_lowest_empty_state_percent": {"Pd 4d": 46, "Cl 3p": 33, "Br 4p": 13, "the rest": 8}}, "structure": {"cell": {"a": 4.307, "b": 10.518, "c": 9.992}, "sites": [["Rb", "4d", 0, 0.2399, 0], ["Pd", "2b", 0.5, 0, 0.252], ["Br", "2b", 0.5, 0, 0.4965], ["Cl", "2b", 0.5, 0, 0.0181], ["Cl", "4e", 0.5, 0.2204, 0.2514]], "relaxed_in": "r²SCAN+rVV10", "starting_structure": "a calculated one from the Open Quantum Materials Database"}, "ground_state": {"method": "r²SCAN+rVV10", "program": "our DFT code", "energy_above_hull_meV_per_atom": 1, "magnetic_order": "none"}, "notes_on_the_results": {"notes": ["The highest energy at which Rb 4p holds most of the states is −9.14 eV, and the next band begins 4.75 eV above that."]}, "run_times": {"this_property": ["Our DFT code, r²SCAN+rVV10 single point with density of states (7 atoms, 96 k-points, 832-point k-mesh for the density of states): 26 s on 16 vCPUs (Intel Xeon)."]}}